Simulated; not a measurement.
{"property": "adsorption energy", "adsorbate": "thiophene", "adsorbate_name": "thiophene", "adsorbate_formula": "C4H4S", "surface": "bare anatase TiO₂(101)", "series": ["Adsorption of aromatic rings on bare anatase TiO₂(101), changing the ring", "Adsorption of thiophene on bare oxides, changing the oxide"], "definition": "The energy of the slab with one adsorbate, less those of the relaxed clean slab and the free adsorbate, so that a negative one means binding. It has no zero-point, thermal or spin–orbit term.", "method": "Plane-wave PAW DFT, with a dipole correction and Gaussian smearing of 0.01 eV, extrapolated to none. r²SCAN+rVV10 relaxed the slabs at a cutoff of 570 eV with the Γ point. rev-vdW-DF2, RPBE-D3, HSE06-D3 and ωB97M-V are self-consistent single points on those structures, at 510 eV (570 for ωB97M-V). D3 is the dftd3 library's, with zero damping for RPBE and Becke–Johnson damping for HSE06. The free adsorbate is in a box, at Γ, relaxed from a conformer that the learned potential OrbMol chose. The DFT code's cutoffs are the middle of a smooth edge, and its single points have its search for lower electronic states. The slab's runs have no spin, and that with the adsorbate was tested for a magnetic state.", "slab": "The slab was cut from the bulk crystal, with 4 corrugated layers, of which the lowest is held. Its back is bare and relaxed. Its cell has 96 O and 48 Ti, and one adsorbate on one side, which is 0.86 per nm².", "search": "The learned potential PET-MAD with D3 and another learned potential proposed poses from 240 starts and 64 further moves. DFT took a few steps in 10 trials, and went on to relax 4. The search was for the whole molecule, and didn't look for its reactions, whose products may lie much lower. Starts were put in contact, so a barrier may lie between the gas and a structure here.", "known_errors": "Against 25 measured energies of small molecules on bare MgO, TiO₂ and ZnO, r²SCAN+rVV10 passed our check. It missed them by 0.12 eV on average (20% of their mean), always binding too strongly, and changes between like cases by 0.08 eV (23%). The other methods' errors in the energies were 9% in rev-vdW-DF2, 17% in RPBE-D3, 24% in HSE06-D3 and 19% in ωB97M-V. None of those adsorbates had S, so this case counts as unchecked. In 76 adsorptions of molecules on silicon and, less often, its oxide and nitride, mostly weak ones, the mean differences from our values corrected to CCSD(T) were 8% (0.05 eV) for r²SCAN+rVV10, 10% for rev-vdW-DF2, 12% for ωB97M-V, 15% for RPBE-D3 and 17% for HSE06-D3. In 70 random cases, two searches that were at least as thorough as this one differed by over 0.05 eV in five (by up to 1.2 eV, or about 50%), and in a sixth only one of them found a minimum with the molecule whole. So a lower structure is missed in a few per cent or more. In 25 cases, 1.3 to 2 times the area moved the energy by 0.02 eV on average (1%), and 0.19 at most. In 27 cases on nine crystalline faces, a slab half as thick again moved it by 0.01 eV on average (1%) and 0.08 at most, but on rutile TiO₂(110) the thickness moved it by up to 0.3 eV (12%).", "adsorption_energy_eV": {"r²SCAN+rVV10": -0.68, "rev-vdW-DF2": -0.56, "RPBE-D3": -0.57, "HSE06-D3": -0.85, "ωB97M-V": -0.72}, "agreement": "The 5 functionals agree on the sign. They span 0.29 eV, or 43% of r²SCAN+rVV10's value.", "log10_of_the_desorption_rate_per_s": {"about": "Only an estimate, which takes the binding energy for the barrier. Its prefactor of 1e16 per second is assumed, and could be off by two or three powers of ten. Each 0.1 eV of error in the energy is about another, and r²SCAN+rVV10 mostly binds too strongly, so the true rate is probably higher, and may lie outside the range. A reaction may come first.", "150 °C": {"r²SCAN+rVV10": 8, "range_over_the_functionals": [6, 9]}, "300 °C": {"r²SCAN+rVV10": 10, "range_over_the_functionals": [9, 11]}}, "in_r²SCAN+rVV10": {"geometry": {"about": "A bond here is a distance within 0.4 Å of the sum of two covalent radii, or 0.3 Å with H.", "binding": "Its S is bonded to 1 Ti of the surface.", "bonds_to_the_surface": {"adsorbate S (which had bonds to 2 C) to surface Ti (which had bonds to 5 O)": {"ang": [2.88], "bond_index_ICOBI": [0.18]}}, "height_of_its_lowest_S_over_the_outermost_O_ang": 2.02, "its_most_changed_bonds_free_and_adsorbed_ang": {"S–C": [[1.709, 1.72], [1.709, 1.718]]}, "angles_free_and_adsorbed_deg": {"at its bonded S": [[92.3], [92.5]]}, "largest_move_in_the_slab_but_for_H_ang": {"Ti": 0.07}, "shortest_distance_to_its_periodic_images_ang": 5.97}, "parts_of_the_energy_eV": {"straining_the_slab": 0.06, "straining_the_adsorbate": 0.01, "between_its_periodic_images_without_the_slab": 0.0, "joining_the_two_in_those_shapes": -0.75}, "rVV10's_term_within_the_whole_eV": -0.33, "bader_charges_e": {"net_on_the_adsorbate's_atoms": 0.08, "at_its_closest_bonds_before_and_after": {"adsorbate S (which had bonds to 2 C)": [0.26, 0.18], "surface Ti (which had bonds to 5 O)": [2.29, 2.3]}}, "dipole_of_the_free_adsorbate_debye": 0.51, "shift_of_the_vacuum_level_on_adsorption_eV": -0.41, "other_relaxed_structures": [{"binding": "Its C is near enough to the surface's Ti for a long or partial bond.", "closest_bonds": ["adsorbate C (which had bonds to 2 C and 1 H) to surface Ti (which had bonds to 5 O), 2.96 Å"], "energy_from_the_same_zero_eV": -0.68}], "structure": {"about": "In Å, from the slab's nearest atom, with z along the outward normal.", "cell_ang": [[11.325, 0.0, 0.0], [0.0, 10.247, 0.0], [0.0, 0.0, 34.0]], "adsorbate": ["C 2.26 -3.50 2.67", "C 2.62 -2.12 2.65", "C 1.59 -1.30 2.30", "S 0.16 -2.22 2.01", "C 0.95 -3.71 2.34", "H 2.94 -4.30 2.89", "H 3.61 -1.75 2.88", "H 1.58 -0.24 2.16", "H 0.41 -4.63 2.23"], "nearest_atoms_of_the_slab": ["O 0.00 0.00 0.00", "O 1.92 -5.18 -0.04", "Ti 0.02 -1.65 -0.81", "O 3.79 -0.05 0.00", "O 1.92 -2.15 -0.72", "O -1.86 -5.17 -0.01", "O -1.88 -2.15 -0.67", "O 0.02 -3.60 -1.42", "Ti 3.79 -1.65 -0.88", "Ti 1.91 -3.99 -1.45"]}}, "orbital_levels_from_the_vacuum_eV": {"about": "A thin slab's edges differ from a thick crystal's, and may be those of either face. An empty level within 1.2 eV of the vacuum is left out.", "r²SCAN+rVV10": {"clean_slab_over_the_whole_zone": {"highest_filled": -7.73, "lowest_empty": -4.96}, "free_adsorbate": {"highest_filled": -6.04}, "clean_slab_on_the_mesh": {"highest_filled": -7.85, "lowest_empty": -4.96}, "with_the_adsorbate_on_the_mesh": {"highest_filled": -6.27, "lowest_empty": -4.56, "shares_of_those_on_the_adsorbate": [0.94, 0.0]}}, "HSE06": {"clean_slab_over_the_whole_zone": {"highest_filled": -8.46, "lowest_empty": -4.55}, "free_adsorbate": {"highest_filled": -6.53}, "clean_slab_on_the_mesh": {"highest_filled": -8.58, "lowest_empty": -4.55}, "with_the_adsorbate_on_the_mesh": {"highest_filled": -6.73, "lowest_empty": -4.15, "shares_of_those_on_the_adsorbate": [0.95, 0.0]}}}, "runs_below": "They are those on the slab with its adsorbate, and any that ran out of memory. The references' had like inputs, and are left out with their warnings. The first steps were stopped after six on purpose, which the DFT code can call a failure.", "run_times": ["relaxations with a learned potential, and not DFT (153 atoms): 33 s on one shared H100.", "search for poses with the learned potential PET-MAD-S 1.6.0 and D3 (153 atoms): 1,497 s on 16 vCPUs (AMD EPYC).", "r²SCAN+rVV10 first steps from several poses in the DFT code, 3 runs (153 atoms): 391 to 450 s each on 8 vCPUs (AMD EPYC, Intel Xeon).", "r²SCAN+rVV10 relaxation, 4 runs (153 atoms): 67 to 339 s each on 8 vCPUs (AMD EPYC).", "r²SCAN+rVV10 single point, 2 runs (153 atoms): 510 to 996 s each on 8 vCPUs (AMD EPYC, Intel Xeon).", "rev-vdW-DF2 and RPBE single points (153 atoms): 50 s on 8 vCPUs (AMD EPYC).", "HSE06 single point (153 atoms): 584 s on 8 vCPUs (AMD EPYC).", "run in the DFT code that needed more memory: 1,509 s on 8 vCPUs (Intel Xeon).", "ωB97M-V single point (153 atoms): 1,808 s on 16 vCPUs (Intel Xeon)."]}